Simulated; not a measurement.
{"formula": "K2SrCeSe4", "space_group": "P2/m", "property": "Bader charges", "method": {"name": "r²SCAN+rVV10, with Bader's analysis of the density", "program": "our DFT code", "known_error": "In our tests on over 100 crystals, our DFT code's and VASP's mean charges of an element differed by 0.01 e in the median, and by about 0.3 e at most, in perchlorates, where our DFT code's match a calculation with all the electrons."}, "notes": ["Sites are numbered by element in the order of the structure's list, and are given only where an element's atoms differ by 0.05 e or more.", "A Bader charge is not an oxidation state: in a salt it's usually smaller, and in an alloy it also counts how the atoms share the space.", "Our own script averages the atoms' charges, and gives any maximum of the density on a bond between two like atoms of a non-metal or metalloid to those atoms.", "The remaining notes are on the crystal's structure and ground state.", "r²SCAN leaves the 4f electron of trivalent Ce at the Fermi level, which can make an insulator a metal. A partly filled 4f shell has several states in r²SCAN, and a calculation can end in one that is up to 0.1 eV per atom above the lowest."], "caution": "The crystal's structure or ground state is in some doubt; see the notes after the results.", "structure": {"cell": {"a": 7.556, "b": 4.368, "c": 7.915, "beta": 108.34}, "sites": [["K", "1a", 0, 0, 0], ["K", "1e", 0.5, 0.5, 0], ["Sr", "1f", 0, 0.5, 0.5], ["Ce", "1g", 0.5, 0, 0.5], ["Se", "2m", 0.2623, 0, 0.7138], ["Se", "2n", 0.281, 0.5, 0.2903]], "relaxed_in": "r²SCAN+rVV10", "starting_structure": "a calculated one from the Alexandria database"}, "values": {"mean_charges_e": {"K": 0.8, "Sr": 1.49, "Ce": 1.88, "Se": -1.24}, "charges_of_unlike_sites_e": {"Se1": -1.27, "Se2": -1.22}, "mean_basin_volumes_Å3": {"K": 21.9, "Sr": 19.3, "Ce": 20.0, "Se": 41.2}}, "ground_state": {"method": "r²SCAN+rVV10", "program": "our DFT code", "energy_above_hull_meV_per_atom": 13, "magnetic_order": "none"}, "notes_on_the_results": {"notes": ["The remaining notes are on the crystal's structure and ground state.", "At its size, the gap in r²SCAN+rVV10 is typically 20 to 40% too narrow, by our tests, and can be under half the real one.", "Its Ce comes out tetravalent, with no moment, which is doubtful in a compound without N, O, F or Cl: in our tests Ce was trivalent in all 30 such compounds that had a gap and a measured structure, though most of their formulas ask for that. So the real crystal, if it exists, may have moments on Ce, and then a narrower gap or none, whatever the method's usual error."]}, "run_times": {"this_property": ["Our DFT code, r²SCAN+rVV10 single point with Bader charges (8 atoms, 144 k-points): 51 s on 4 vCPUs (Intel Xeon)."]}}